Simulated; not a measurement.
{"formula": "BiSnBS4", "space_group": "P2_1", "property": "relaxed structure and formation energy", "method": {"name": "r²SCAN+rVV10", "program": "dft", "known_error": "On crystals of molecules or chains in our tests, it missed measured formation enthalpies by 0.07 eV per atom and volumes by 3% on average. Its competing phases and elements may have used one too. Put on one zero, their energies agreed within 0.13 meV per atom in nine of ten, but about one magnetic run in fifty ended in another state."}, "notes": ["A learned potential took the relaxation's first steps, and DFT finished it. No distortion of lower symmetry was looked for, except any that an order of spins or orbitals brings, so the crystal may be unstable against one.", "The values with spin–orbit coupling rest on a further run, with no atom moved. All the others leave it out. In our tests on four compounds of Pb, formation energies lay 0.12 eV per atom below measured enthalpies on average without the coupling, and 0.03 below with it.", "The hull is built from a list of measured and predicted phases of these elements, in the same method. Most of those were relaxed by a learned potential and then loosely by DFT, which in a few left the potential's cell as it was.", "Without spin–orbit coupling, which lowers free atoms of Tl, Pb, Bi and Po, the cohesive energy is too high.", "A label such as S1 counts that element's sites, in the structure's order.", "Our list of phases has no other structure of this formula, so none was compared.", "Without spin–orbit coupling, the gap in r²SCAN+rVV10 of a compound of Pb, Bi or Po can be far wider than the real one, as it is in PbTe and Bi₂Te₃.", "With spin–orbit coupling a gap in r²SCAN+rVV10 is usually too narrow, so it needn't be nearer the real one than the gap without."], "structure": {"cell": {"a": 5.979, "b": 6.267, "c": 9.124, "beta": 107.63}, "sites": [["Bi", "2a", 0.1919, 0, 0.355], ["Sn", "2a", 0.2301, 0.0724, 0.9426], ["B", "2a", 0.3468, 0.4963, 0.3032], ["S", "2a", 0.0651, 0.4929, 0.3398], ["S", "2a", 0.0967, 0.4801, 0.9218], ["S", "2a", 0.4931, 0.251, 0.2826], ["S", "2a", 0.5035, 0.7403, 0.2988]], "relaxed_in": "r²SCAN+rVV10", "before_relaxation": {"source": "a guess, made by putting other elements into another crystal's structure, and relaxing or resizing it with learned potentials", "space_group": "P2_1", "cell": {"a": 6.104, "b": 6.304, "c": 9.338, "beta": 107.54}, "sites": [["Bi", "2a", 0.1912, 0, 0.3514], ["Sn", "2a", 0.2234, 0.0739, 0.9442], ["B", "2a", 0.339, 0.5003, 0.3032], ["S", "2a", 0.0589, 0.5013, 0.3344], ["S", "2a", 0.0904, 0.4816, 0.9204], ["S", "2a", 0.4808, 0.2561, 0.2812], ["S", "2a", 0.4993, 0.741, 0.3044]]}}, "values": {"formation_energy_eV_per_atom": -0.492, "energy_above_hull_meV_per_atom": 0, "cohesive_energy_eV_per_atom": 4.01, "band_gap_eV": 1.66, "gap_is_direct": false, "least_direct_gap_eV": 1.82, "density_g_per_cm3": 4.76, "volume_Å3_per_atom": 23.27, "magnetic_order": "none", "formation_energy_with_spin_orbit_eV_per_atom": -0.451, "band_gap_with_spin_orbit_eV": 1.48, "least_direct_gap_with_spin_orbit_eV": 1.51, "dimensions_of_bonding": 1, "is_polar": true, "nearest_neighbours_Å": {"B–S": 1.8, "Bi–S": 2.6, "Sn–S": 2.67}, "neighbours": {"Bi": "5 S (3 at 2.60 to 2.64 and 2 at 3.17 to 3.26 Å) [distorted BiS₃ trigonal pyramid; 2 more S at 3.47 to 3.56 Å]", "Sn": "5 S (3 at 2.67 to 2.69 and 2 at 3.22 to 3.26 Å) [1 more S at 3.62 Å]", "B": "3 S (1 at 1.80 and 2 at 1.81 Å)", "S1": "1 B at 1.81 Å, 1 Sn at 2.69 Å (B–S–Sn 101°) and 2 Bi at 3.17 and 3.26 Å", "S2": "1 Bi at 2.60 Å and 2 Sn at 2.67 Å", "S3 and S4": "1 B at 1.80 to 1.81 Å, 1 Bi at 2.62 to 2.64 Å (B–S–Bi 95 to 97°) and 1 Sn at 3.22 to 3.26 Å"}, "shortest_distances_of_other_pairs_Å": {"Bi–B": 3.32, "Sn–B": 3.53, "Bi–Sn": 3.87}, "lowest_mixture_of_other_formulas": [{"formula": "SnB4S7", "space_group": "Pmn2_1", "share_of_atoms": 0.429, "formation_energy_eV_per_atom": -0.509, "structure_is_from": "Alexandria"}, {"formula": "Bi2S3", "space_group": "Pnma", "share_of_atoms": 0.357, "formation_energy_eV_per_atom": -0.454, "structure_is_from": "the Materials Project"}, {"formula": "SnS", "space_group": "Pnma", "share_of_atoms": 0.214, "formation_energy_eV_per_atom": -0.522, "structure_is_from": "the Materials Project"}], "energy_above_that_mixture_meV_per_atom": 0}, "notes_on_the_results": {"notes": ["Through its 5 S, Bi shares edges with 2 Sn and 2 B, and corners with 2 Bi (Bi–S–Bi 154°) and 2 Sn. Through its 5 S, Sn shares edges with 2 Bi, and corners with 2 Bi, 2 Sn (Sn–S–Sn 115°) and 3 B. Through its 3 S, B shares edges with 2 Bi, and corners with 3 Sn.", "The strongest bonds, judged by their lengths, form chains, and the shortest contact between those is Sn–S at 3.26 Å.", "The formation energy is relative to rhombohedral Bi, grey Sn, α-rhombohedral B and orthorhombic S₈.", "The relaxed crystal is itself among the listed phases, one built by analogy with a form of PbBiBS₄.", "No moments survive from a start with parallel spins.", "The band gap is indirect, from a point near k = (0.49, 0, −0.39) to a point near k = (0.13, 0, −0.2). The least direct gap lies at a point near k = (0.45, 0, −0.4). Here k is in the reciprocal axes of the conventional cell."]}, "run_times": {"relaxation_and_ground_state": ["The learned potential PET-MAD, first guess at the structure, which DFT may not use (14 atoms): 18 s on 4 vCPUs (AMD EPYC).", "r²SCAN+rVV10 single point, 2 runs (14 atoms): 20 s (24 k-points) and 35 s (30 k-points, spin-polarised) on 4 vCPUs (AMD EPYC).", "r²SCAN+rVV10 relaxation, 2 runs (14 atoms): 15 s (120 k-points, 2 steps) and 18 s (30 k-points, 10 steps) on 16 vCPUs (AMD EPYC).", "r²SCAN+rVV10 single point with band energies, 3 runs (14 atoms, 30 k-points): from 9 s (bands at 40 k-points) to 16 s (bands at 100 k-points) on 16 vCPUs (AMD EPYC), summing to 40 s.", "r²SCAN+rVV10+SOC single point with band energies, 2 runs (14 atoms, 24 k-points): 22 s (with a search for the band edges over many further k-points) and 23 s (bands at 16 k-points) on 16 vCPUs (AMD EPYC).", "Together these used 36 vCPU-minutes."]}}